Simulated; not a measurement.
{"formula": "TlCrGeCl6", "space_group": "P312", "property": "magnetocrystalline anisotropy and orbital moments", "method": {"name": "r²SCAN with spin–orbit coupling, in the projected form, by second variation", "program": "dft", "known_error": "On insulators with first-row d³ or high-spin d⁵ ions in our tests, it missed the measured anisotropy by up to 0.35 meV per magnetic atom. On eight of those in the DFT code, second variation missed by up to 0.13 meV, which was half of that crystal's measured value, and gave the wrong sign for one with a tiny anisotropy. r²SCAN has no unique form for spins that can tilt. On 60 random magnets with small cells, in the DFT code but with older PAW data and coarser k-meshes, the spin–orbit part in its multicollinear form, which we trust less, differed from the projected form's by a median of 21%, and had the other sign for 6. In the projected form, second variation came within 10% of self-consistent runs for 56 of the 58 of those that had both."}, "notes": ["These values belong to the calculated collinear order, which may well not be the real one, and another order would have others.", "Spin–orbit coupling is added to the collinear state by second variation. In r²SCAN the spin moments within atomic spheres are Cr ±2.68 μB. This calculation leaves out the U, so its moments and gap differ from the ground state's. Without spin–orbit coupling, and on a rough k-mesh, the gap is about 1.8 eV.", "With so heavy an element, second variation can be a third off a self-consistent result.", "The anisotropy is for 0 K, and includes the dipolar energy. We haven't tested the orbital moments against measurements.", "The remaining notes are on the crystal's structure and ground state.", "In our tests on five chlorides and bromides, the gap in r²SCAN with a U was up to 1.5 eV too narrow.", "r²SCAN+U+rVV10 can choose the wrong magnetic order, or give one to a crystal that really has none."], "values": {"anisotropy_constant_MJ_per_m3": 0.0049, "anisotropy_energy_meV_per_magnetic_atom": 0.0076, "easy_axis": "[1 0 −0.03]", "hard_axis": "[0.03 0 1]", "direction_is_clear_of_the_known_error": false, "orbital_moments_μB": {"spins along [1 0 −0.03]": {"Cr": -0.018}, "spins along [120]": {"Cr": -0.018}}}, "structure": {"cell": {"a": 6.558, "c": 6.762}, "sites": [["Tl", "1a", 0, 0, 0], ["Cr", "1d", "1/3", "2/3", 0.5], ["Ge", "1f", "2/3", "1/3", 0.5], ["Cl", "6l", 0.0335, 0.3836, 0.2948]], "relaxed_in": "r²SCAN+U+rVV10 (U = 1 eV on Cr)", "starting_structure": "a calculated one from the Alexandria database"}, "ground_state": {"method": "r²SCAN+U+rVV10", "program": "dft", "energy_above_hull_meV_per_atom": 67, "magnetic_order": "antiferromagnetic"}, "notes_on_the_results": {"notes": ["In the calculated order, spins are opposed in 2/3 of the Cr–Cr pairs at 6.56 Å and in all at 6.76 Å. The real crystal's pattern can be another.", "The easiest direction comes out as [1 0 −0.03]. Spins along [120] cost 0.0076 meV per magnetic atom more, and along [0.03 0 1], the hardest, 0.0249. The barrier between the first two is K = 0.0049 MJ/m³. K is less than semilocal functionals usually miss by in an insulator, so which direction is easier isn't settled. The order has less symmetry than the crystal, and this is for the domain whose spins are reversed by the shortest step along [110] and kept by that along a.", "In meV per magnetic atom, the energy along [120] less that along [1 0 −0.03] is made of +0.0011 from spin–orbit coupling in second variation and +0.0065 from the dipolar fields between the atoms (without a sample's shape). Half the change in each element's spin–orbit energy is Tl +0.0022, Cr +0.0005, Ge −0.0003, Cl −0.0010. That splits what two elements cause together equally between them, and would add up to the first part if second order were exact.", "Orbital moments are means over a site's atoms, projected on orthogonalised (Löwdin) atomic orbitals, in second variation, and positive where parallel to the atom's spin.", "The dipolar part is summed over the spin density of the run without spin–orbit coupling. It leaves out each atom's field on itself, taking an atom to be all the points that lie nearest to it.", "In its projected form, r²SCAN sees the spin density only along the direction that is being tested, so a tilt of the spins away from that direction has no exchange field.", "The finest k-mesh has 192 points, with a smearing of 0.05 eV. The directions are compared by their free energies at that smearing. The PAW data and the cutoff, of 528 eV, are the defaults of the DFT code."]}, "run_times": {"this_property": ["r²SCAN single point (18 atoms, 24 k-points, spin-polarised): 32 s on 4 vCPUs (Intel Xeon).", "NumPy and SciPy, dipolar sum over the spin density: 21 s on 4 vCPUs (Intel Xeon).", "r²SCAN single point with force-theorem magnetic anisotropy, continued from the converged state, 2 runs (18 atoms, 24 k-points, spin-polarised): 86 s and 3.8 min (192-point k-mesh for the non-self-consistent bands) on 4 vCPUs (Intel Xeon).", "Together these used 24 vCPU-minutes."]}}